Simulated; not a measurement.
{"formula": "MgTi2Pt2", "space_group": "P4/mbm", "property": "orbital make-up of the electronic states", "method": {"name": "r²SCAN, with Löwdin's projections of the states", "program": "our DFT code", "known_error": "In our tests on 61 crystals, our DFT code and VASP agreed within 0.05 eV on a centre and 1 point on a share nine times in ten, but another choice of orbitals often changes a share by 10 to 60% of itself, and typically moves a centre by 0.1 eV, or by 0.3 for an early metal's d and 0.7 for a metal's p."}, "notes": ["Our DFT code projects the states on free atoms' orbitals, made orthogonal by Löwdin's method, and our own script averages over energy, so counts and shares are approximate.", "A shell's centre is the mean energy of the middle 80% of its filled states, over all its element's atoms, and its marks are the means around their 10% and 90% points. Its count includes its share of the bonds, so a formally empty shell has one too.", "Energies are from the Fermi level, and states are counted down to −12 eV, or −17 for Ti 3d. A shell may have gaps between its marks, so its centre is a mean and needn't be a level. Weight in a distant band can pull a mark far out, and the centre too.", "Densities of states are of both spins, and are converged to about 5%, except beside narrow peaks and in dips. Those at the Fermi level are averaged over about 0.1 eV, so beside a steep edge they take in its tail.", "The rest of the states lies in shells that aren't named, such as most elements' outer s, or in no orbital, as between the atoms. Most metals' empty p shells aren't projected on, so their neighbours' counts and shares take in part of that weight.", "These states are calculated without spin–orbit coupling, which would split Pt 5d."], "values": {"filled_shells": {"Ti 3d": {"electrons_per_atom": 2.9, "centre_eV": -2.26, "lower_mark_eV": -5.3, "upper_mark_eV": -0.3}, "Pt 5d": {"electrons_per_atom": 8.9, "centre_eV": -4.21, "lower_mark_eV": -5.6, "upper_mark_eV": -2.7}}, "states_at_the_fermi_level_per_eV_per_atom": 0.46, "mean_states_per_eV_per_atom_in_ranges_from_the_fermi_level": {"−1.5 to 0 eV": 0.61, "−0.3 to 0 eV": 0.61, "0 to 0.3 eV": 0.49, "0 to 1.5 eV": 1.14}, "shares_at_the_fermi_level_percent": {"Ti 3d": 62, "Pt 5d": 14, "the rest": 24}, "states_at_the_fermi_level_per_eV_per_atom_of_its_element": {"Ti 3d": 0.71, "Pt 5d": 0.16}}, "structure": {"cell": {"a": 7.423, "c": 3.059}, "sites": [["Mg", "2a", 0, 0, 0], ["Ti", "4h", 0.1643, 0.6643, 0.5], ["Pt", "4g", 0.3662, 0.8662, 0]], "relaxed_in": "r²SCAN", "starting_structure": "a calculated one from the Alexandria database"}, "ground_state": {"method": "r²SCAN", "program": "our DFT code", "energy_above_hull_meV_per_atom": 42, "magnetic_order": "none"}, "notes_on_the_results": {"notes": ["Within 1.5 eV of the Fermi level the density of states, per eV and atom and averaged over about 0.1 eV, is highest (2.26) at +1.25 eV. Within 1.5 eV of the Fermi level it is lowest (0.31) at −1.35 eV."]}, "run_times": {"this_property": ["Our DFT code, r²SCAN single point with density of states (10 atoms, 300 k-points, 1,701-point k-mesh for the density of states): 16 s on 16 vCPUs (AMD EPYC)."]}}